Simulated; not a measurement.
{"film": "amorphous In–Ga oxide (In:Ga = 1:1)", "defect": "an oxygen vacancy", "method": "Plane-wave PAW DFT in VASP 6.6.1, with the potentials In_d, Ga_d_GW, Zn, O and H, at 450 eV, in a periodic amorphous cell of about 72 metal atoms, made self-consistent at the one k-point (¼, ¼, ¼). Each run begins with a rough one in PBEsol, which in a charged cell gives a BRMIX warning, as it starts from neutral atoms. Every run is a single point at a structure that r²SCAN relaxed in our DFT code, in a cell that a learned potential had quenched. A defect's structure is a minimum from a search about one site. It needn't be the lowest there, nor its charge the stable one. The cell has one defect for about 100 O, and a uniform background cancels any charge. Its O are matched to the perfect film's by the least movement, which also names any vacant site, and a distance from the defect is from the nearest of that site and its H. The O K edge is the absorption of X-rays by one O's 1s electron, in the dipole approximation, as the mean of three polarisations. The cell is made self-consistent, without spin, with a whole 1s electron or half of one taken from that O and from the cell, in the meta-GGA r²SCAN or LAK. With that density held, the empty levels are found at four special k-points. A line's energy is its level, plus the cost in total energy of the whole hole in the same functional, plus one constant for each method, which puts crystalline ZnO's highest peak at 537.6 eV, the median of seven published spectra, which span 1.1 eV. Lines are Gaussians, 1 eV wide at half height, and there are no vibrations or excitations of a second electron. Everything is for 528 to 548 eV. The edge is where the cross-section first reaches 0.25 Mb, the mean energy is weighted by it, and a peak is a maximum that stands out by 3% of the highest. An initial-state shift is the depth of r²SCAN's 1s level with no hole, less the mean in the perfect cell. For that, the levels of the half of the atoms that lie furthest from the defect are aligned with the perfect cell's. The O is the hydroxyl's, or at a vacancy the one within 4 Å whose level the vacancy changes most, up or down. It's compared with the O at the same site of the perfect film. A film's spectrum would be the mean over all its O. In, Ga and Zn count as bonded to O within 2.65, 2.35 and 2.5 Å, and to H within 2.45, 2.2 and 2.25, and H to O within 1.3.", "film's_making": "The film is modelled by 8 cubic, periodic and stoichiometric cells of 180 atoms, with no surface and no hydrogen of their own. A learned potential cooled each from a melt, at 10 K/ps from 1,900 to 700 K, at no pressure. r²SCAN relaxed the cells to zero pressure, though a cube keeps a shear stress of about 1 GPa, and aged them: it put a vacancy (neutral, and +2) or a proton at each O, or a hydride beside each metal atom, relaxed, undid that and relaxed again, and kept any form that was over 0.04 eV lower with no O–O or metal–metal bond. A wider search can still find lower ones. A sputtered or ALD film isn't made so, and its structure may differ.", "known_errors": "At three sites in r²SCAN with a whole hole, a 3×3×3 mesh in place of the four k-points changed the cross-section by 1% on average, and moved the edge and peaks by at most 0.1 eV, though a faint peak can come or go. No larger cell was tried, and no second code has repeated a spectrum.", "lab_check": "Six measured peaks of crystalline β-Ga₂O₃, In₂O₃ and Mg(OH)₂ were compared with our nearest ones. On the scale that we had fixed beforehand, from the highest peaks of ZnO and MgO, r²SCAN's with a whole hole were 1.0 eV off on average, or 30% of the peaks' spacing, which misses our bar of 15%. That matched different peaks of MgO, so after seeing the spectra we set the scale here on ZnO alone. On it the miss is 0.5 eV (15%) with a whole hole in either functional, which is no fresh test. Half a hole does as well on the oxides, but gives no separate first peak in the hydroxide. The heights weren't checked, and we found no measured spectrum of a film like these or of a defect.", "series": "O K edges: oxygen vacancies in amorphous In–Ga oxide (In:Ga = 1:1)", "cell": {"name": "cell 5, site 125", "atoms_with_no_defect": "In36 Ga36 O108", "side_Å": 13.21, "film's_density_g/cm³": 6.02}, "charge": "0", "metals_about_the_vacant_site_in_the_perfect_film": "InGa2", "atoms_within_4_Å_of_the_defect_or_described_below,_by_their_numbers_in_this_cell,_xyz_in_Å": "the vacant site: 0.00 0.00 0.00; In 5: 0.34 -0.48 -1.18; Ga 48: -0.71 1.41 0.19; O 153: 1.91 -1.79 -0.92; O 176: -0.81 1.88 1.96; O 177: -2.46 1.27 -0.64; O 165: 0.13 2.87 -0.56; O 98: 1.62 0.83 -2.32; O 132: 1.30 -0.28 2.72; O 168: -1.08 -0.57 -2.80; O 145: -1.70 -0.62 2.58; O 75: -2.10 -2.56 0.39; O 105: 3.18 1.30 0.25; In 29: 2.14 2.47 -1.15; Ga 60: -2.29 0.81 -2.48; O 77: 0.36 -2.73 2.14; Ga 62: -3.05 -1.13 1.32; In 7: 1.04 1.69 3.12; In 3: 3.61 -0.49 -0.77; Ga 53: -0.65 -3.61 0.88; Ga 46: -0.06 -1.33 3.59; Ga 63: -2.25 1.38 3.00", "about_this_form": ["The film doesn't go back once this defect is undone, so its changes include a lasting rearrangement."], "O": "atom 132", "is": "the most changed O within 4 Å", "neighbours_(and_how_many_O_each_metal_has)": "Ga at 1.92 Å (6 O), In at 2.03 Å (4 O), In at 2.20 Å (6 O)", "from_the_defect_Å": 3.03, "in_the_perfect_film": "Ga at 1.83 Å (4 O), In at 2.03 Å (5 O), In at 2.24 Å (6 O)", "moved_from_there_Å": 0.16, "initial-state_shift_in_r²SCAN_eV": -0.39, "of_which_the_change_from_the_perfect_film_eV": -0.41, "absorption_in_the_perfect_film": {"cross-section_in_Mb_at_every_0.5_eV_from_528_eV": {"r²SCAN, whole hole": "0.00 0.00 0.00 0.00 0.00 0.03 0.12 0.22 0.33 0.43 0.55 0.72 0.94 1.10 1.07 0.95 0.87 0.81 0.78 0.70 0.65 0.63 0.60 0.52 0.44 0.40 0.44 0.44 0.38 0.31 0.27 0.27 0.31 0.35 0.37 0.36 0.37 0.37 0.36 0.38 0.38", "r²SCAN, half a hole": "0.00 0.00 0.00 0.00 0.01 0.05 0.11 0.22 0.34 0.40 0.46 0.58 0.76 0.98 1.14 1.15 1.06 1.04 1.00 0.91 0.85 0.83 0.79 0.71 0.60 0.62 0.63 0.55 0.45 0.35 0.30 0.33 0.38 0.42 0.43 0.43 0.43 0.41 0.42 0.42 0.38", "LAK, whole hole": "0.00 0.00 0.00 0.00 0.01 0.05 0.14 0.23 0.32 0.42 0.55 0.73 0.96 1.13 1.12 0.97 0.83 0.78 0.74 0.65 0.59 0.58 0.56 0.49 0.41 0.37 0.41 0.44 0.39 0.33 0.28 0.27 0.31 0.34 0.36 0.36 0.37 0.37 0.35 0.36 0.36"}, "peaks_in_eV_(and_Mb)": {"r²SCAN, whole hole": "534.6 (1.11), 541.3 (0.45)", "r²SCAN, half a hole": "535.2 (1.16), 540.8 (0.64), 545.8 (0.44)", "LAK, whole hole": "534.7 (1.15), 541.4 (0.44)"}, "edge_eV": {"r²SCAN, whole hole": 531.62, "r²SCAN, half a hole": 531.6, "LAK, whole hole": 531.6}, "mean_energy_eV": {"r²SCAN, whole hole": 538.36, "r²SCAN, half a hole": 538.67, "LAK, whole hole": 538.3}}, "absorption_with_the_defect": {"cross-section_in_Mb_at_every_0.5_eV_from_528_eV": {"r²SCAN, whole hole": "0.00 0.00 0.00 0.01 0.07 0.26 0.40 0.39 0.37 0.46 0.63 0.80 0.87 0.78 0.60 0.57 0.55 0.54 0.57 0.60 0.65 0.69 0.69 0.68 0.72 0.77 0.75 0.58 0.44 0.36 0.35 0.37 0.38 0.37 0.36 0.34 0.33 0.33 0.31 0.31 0.31", "r²SCAN, half a hole": "0.00 0.00 0.00 0.02 0.09 0.24 0.40 0.44 0.44 0.50 0.65 0.81 0.92 0.85 0.74 0.66 0.58 0.58 0.63 0.69 0.74 0.78 0.78 0.80 0.89 1.01 0.96 0.77 0.57 0.47 0.46 0.46 0.45 0.44 0.42 0.41 0.41 0.38 0.36 0.35 0.35", "LAK, whole hole": "0.00 0.00 0.00 0.02 0.12 0.32 0.39 0.34 0.35 0.45 0.62 0.79 0.86 0.78 0.60 0.58 0.55 0.53 0.56 0.58 0.62 0.64 0.64 0.63 0.68 0.74 0.72 0.59 0.45 0.37 0.36 0.37 0.37 0.37 0.36 0.34 0.33 0.31 0.29 0.29 0.29"}, "peaks_in_eV_(and_Mb)": {"r²SCAN, whole hole": "531.1 (0.41), 534.0 (0.87), 540.7 (0.78), 543.8 (0.38)", "r²SCAN, half a hole": "534.0 (0.93), 540.6 (1.02)", "LAK, whole hole": "530.9 (0.39), 534.0 (0.87), 540.7 (0.74)"}, "edge_eV": {"r²SCAN, whole hole": 530.48, "r²SCAN, half a hole": 530.53, "LAK, whole hole": 530.31}, "mean_energy_eV": {"r²SCAN, whole hole": 538.42, "r²SCAN, half a hole": 538.64, "LAK, whole hole": 538.38}}, "change_from_the_perfect_film_eV": {"edge": {"r²SCAN, whole hole": -1.14, "r²SCAN, half a hole": -1.07, "LAK, whole hole": -1.28}, "mean energy": {"r²SCAN, whole hole": 0.07, "r²SCAN, half a hole": -0.03, "LAK, whole hole": 0.08}}, "run_times": ["r²SCAN ground state, with core levels and field gradients, in VASP, 2 runs (179 to 180 atoms): 792 to 938 s each on 16 vCPUs (Intel Xeon).", "r²SCAN single point with a core hole, and its absorption at that density, in VASP, 2 runs (179 to 180 atoms): 1,686 to 3,078 s each on 16 vCPUs (AMD EPYC, Intel Xeon).", "r²SCAN single point with half a core hole, and its absorption at that density, in VASP, 2 runs (179 to 180 atoms): 1,687 to 2,010 s each on 16 vCPUs (Intel Xeon).", "LAK single point with a core hole, and its absorption at that density, in VASP, 2 runs (179 to 180 atoms): 2,623 to 3,756 s each on 16 vCPUs (AMD EPYC).", "LAK ground state, with core levels and field gradients, in VASP, 2 runs (179 to 180 atoms): 625 to 877 s each on 16 vCPUs (AMD EPYC)."]}